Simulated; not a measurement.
{"formula": "FeCuAl2", "space_group": "P4/mmm", "property": "magnetocrystalline anisotropy and orbital moments", "method": {"name": "r²SCAN with spin–orbit coupling, in the projected form, by second variation, summed by tetrahedra", "program": "dft", "known_error": "On 20 ferromagnetic metals in our tests, given their measured structures and orders, it had the measured easy direction for 16 and the anisotropy constant within a factor of two for 10, but another order can reverse its sign. r²SCAN has no unique form for spins that can tilt. On 60 random magnets with small cells, in the DFT code but with smearing, older PAW data and coarser k-meshes, the spin–orbit part in its multicollinear form, which we trust less, differed from the projected form's by a median of 21%, and had the other sign for 6. In the projected form, second variation came within 10% of self-consistent runs for 56 of the 58 of those that had both."}, "notes": ["The anisotropy is for 0 K, and includes the dipolar energy. We haven't tested the orbital moments against measurements.", "The remaining notes are on the crystal's structure and ground state.", "r²SCAN can give a metal moments that are too large, or that the real one lacks, and can choose the wrong order."], "structure": {"cell": {"a": 4.081, "c": 3.012}, "sites": [["Fe", "1a", 0, 0, 0], ["Cu", "1c", 0.5, 0.5, 0], ["Al", "2e", 0, 0.5, 0.5]], "relaxed_in": "r²SCAN", "starting_structure": "a calculated one from the Alexandria database"}, "values": {"anisotropy_constant_MJ_per_m3": -0.45, "anisotropy_energy_meV_per_magnetic_atom": -0.14, "easy_plane_at_right_angles_to": "c", "direction_is_clear_of_the_k_point_error": true, "orbital_moments_μB": {"spins along c": {"Fe": 0.041}, "spins along a": {"Fe": 0.044}}}, "ground_state": {"method": "r²SCAN", "program": "dft", "energy_above_hull_meV_per_atom": 0, "magnetic_order": "antiferromagnetic"}, "notes_on_the_results": {"notes": ["In the calculated order, spins are opposed in all of the Fe–Fe pairs at 3.01 Å and in all at 4.08 Å. The real crystal's pattern can be another.", "Spin–orbit coupling is added to the collinear state by second variation. In r²SCAN the spin moments within atomic spheres are Fe ±1.93 μB.", "The spins lie in the plane at right angles to c. Along c they cost 0.140 meV per magnetic atom more, so K = −0.45 MJ/m³, to within about 0.02 from the k-points and how they are summed.", "In meV per magnetic atom, the energy along a less that along c is made of −0.125 from spin–orbit coupling in second variation with smearing, −0.005 from removing the smearing and −0.011 from the dipolar fields between the atoms (without a sample's shape). Half the change in each element's spin–orbit energy is Fe −0.115, Cu −0.005, Al −0.002. That splits what two elements cause together equally between them, and would add up to the first part if second order were exact.", "Orbital moments are means over a site's atoms, projected on orthogonalised (Löwdin) atomic orbitals, in second variation, and positive where parallel to the atom's spin.", "The dipolar part is summed over the spin density of the run without spin–orbit coupling. It leaves out each atom's field on itself, taking an atom to be all the points that lie nearest to it. With touching spheres as the atoms, it would be −0.010 meV per magnetic atom, in place of −0.011.", "In its projected form, r²SCAN sees the spin density only along the direction that is being tested, so a tilt of the spins away from that direction has no exchange field.", "The finest k-mesh has 3,456 points. The directions' energies are summed on it by tetrahedra, which have no smearing but converge more slowly with the k-mesh. The density, the spin and orbital moments and the elements' shares have a Gaussian smearing of 0.1 eV. The PAW data and the cutoff, of 561 eV, are the defaults of the DFT code."]}, "run_times": {"this_property": ["r²SCAN single point (8 atoms, 432 k-points, spin-polarised): 13 s on 4 vCPUs (Intel Xeon).", "NumPy and SciPy, dipolar sum over the spin density: 2 s on 4 vCPUs (Intel Xeon).", "r²SCAN single point with force-theorem magnetic anisotropy, continued from the converged state (8 atoms, 432 k-points, 3,456-point k-mesh for the non-self-consistent bands, spin-polarised): 1.7 min on 4 vCPUs (Intel Xeon).", "Together these used 7.7 vCPU-minutes."]}}